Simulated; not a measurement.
{"step": "Co(iPr-amd)2* → Co(CH3CH(CH3)NC(CH2)NCH(CH3)CH3)(iPr-amd)* + H*", "covered_by": "Co*, 9 in the cell, or 6.1 a nm²", "abbreviations": {"iPr-amd": "N,N'-diisopropylacetamidinate, C8H17N2"}, "face": "CoSi₂(111)", "about": "Part of a network of reactions for the thermal atomic layer deposition of CoSi2 on itself. The slab was cut from the crystal at rev-vdW-DF2's lattice (a = 5.349 Å), and is 10.7 Å thick, with its lowest 50% of atoms held and Si outermost. In rev-vdW-DF2 it had the lowest surface energy of 18 endings of 9 low-index faces that aren't polar, each in its smallest cell, at chemical potentials midway between those of the film's equilibria with its two neighbouring solids. In rev-vdW-DF2's tests of this slab with Cl, CO and an adatom, a finer k-mesh than the energies' moved an energy of adsorption by up to 0.02 eV (1.6%), a wider cell (where the site was the same) by 0.01 eV (1.2%), and more held layers by 0.09 eV (7.5%), where the percentages are of those energies' mean size.", "method": "Plane-wave PAW DFT in our DFT code. rev-vdW-DF2 made the structures and vibrations, from starts that learned potentials proposed, and r²SCAN+rVV10, optB88-vdW and RPBE are single points on those structures. optB88-vdW is close kin to rev-vdW-DF2, so their agreement shows little. RPBE has no dispersion, so it binds large fragments too weakly, to the slab and to each other. A star marks what is adsorbed. Energies are electronic, with no zero-point energy unless they say so. PET-MAD ran with D3 dispersion. The slab is Co48Si96, with its lowest 72 atoms held, in a cell of 1.49 nm² by 30 Å, with a dipole correction. Its k-mesh is 2×2 shifted for structures and 3×3 shifted for energies, which are extrapolated from a Gaussian smearing of 0.2 eV. Each energy had a search for lower electronic states. rev-vdW-DF2's also tested for a magnet, and the other methods have spin only where it found one. But r²SCAN+rVV10, which favours magnets, was tried with spin on this layer in any case. In a bond or a structure the slab's atoms are marked (s) and the layer's (l), and z is from the slab's highest atom under the layer alone. Atoms count as bonded within 1.22 times the sum of their covalent radii plus 0.1 Å, and hollows of different stacking aren't told apart. Wavenumbers are with the slab held still, so by the reduced mass the stretch of a bond to one of its atoms is too low, by up to about half where that atom is much the lighter. The layer is held still too, so the stretch of a heavy atom's bond to one of its light atoms can be several times too low. The layer serves as the surface. Its atoms stay near their places in the lowest arrangement found in which all touch the slab, and none of the slab's moves by over about 1.8 Å. Each energy is taken against that layer alone. Whatever the equation names is added to the whole layer. Whether such a layer would form, or last at a process's temperature, isn't tested here. Each reactant and product is at its lowest found, in a cell of its own with the whole layer.", "the_layer_alone_in_rev-vdW-DF2": {"copies_by_their_bonds": {"Co to 3 Co and 4 Si": 9}}, "search": "The learned potential PET-MAD began 18 scans and 40 guesses with the bonds half made, and refined the lowest. DFT tried 2 of its lowest paths, and a lower one may exist. Moves between sites are taken to be faster than the step.", "known_errors": ["Against 15 barriers of small molecules on Ru, Rh, Ir and NiAl, derived from measurements (three are those of functionals that match molecular beams, one of them RPBE), the mean absolute error was 0.41 eV (46% of the mean size) in rev-vdW-DF2, 0.50 (55%) in r²SCAN+rVV10, 0.35 (39%) in optB88-vdW and 0.16 (18%) in RPBE. On average rev-vdW-DF2 put the 7 from the gas 0.56 eV (77%) too low, the 5 splittings on the surface 0.29 eV (31%) too low and the 3 recombinations 0.28 eV (22%) too high. In rev-vdW-DF2, 29 differences between them of over 0.2 eV (0.87 on average) were 58% off, and 86% had the right sign. So rev-vdW-DF2 missed our pass mark (0.2 eV and 25%, with differences under 50% off and 85% right in sign). RPBE met it. Trends between faces are barely tested. No measured case had a halogen, a precursor or a large ligand, or was on Mo or a silicide.", "In all 26 whole reactions that were checked against tabulated enthalpies (of metal halides, carbonyls and RuO₄), all four methods put the way from the gaseous precursor to the film too far uphill, by a mean 1.6 to 1.9 eV a molecule (47% to 57% of the mean size). Their spread doesn't show this error, and how it's shared among the steps is unknown.", "That check is of clean faces. Among spectators only two values were checked, water's binding among O on Ru and CO's barrier to burning among O on Rh (with 0.44 of a layer, against the measured 0.5), and the mean absolute error was 0.18 eV (20% of the mean size) in rev-vdW-DF2, 0.33 (37%) in r²SCAN+rVV10, 0.18 (21%) in optB88-vdW and 0.27 (30%) in RPBE. These are too few for a pass.", "A lower arrangement may exist. A fragment that is no step's reactant has seldom had such a start.", "Of 161 random states and tops on covered faces, a search twice as long from another seed found one lower by over 0.1 eV for 29 (18%), by 1.12 eV at most, and only a higher one for 25. It found one for 1 of the 2 that had none.", "In 14 random cases with no spin in the narrower cells, VASP's r²SCAN+rVV10 gave the saddles' heights over their two ends within 0.008 eV of this program's on average (1.0% of their mean size), and 0.04 eV at worst."], "outcome": "The top is a saddle that was converged on DFT's forces, with a negative curvature along its mode. DFT relaxations from its two sides gave the structures before and after it. Those could stop at 0.05 eV/Å, so either may be a shelf and no true minimum.", "top_above_the_reactants_eV": {"covered": {"rev-vdW-DF2": 0.85, "r²SCAN+rVV10": 0.82, "optB88-vdW": 0.97, "RPBE": 1.12, "range": "0.30 eV, 32% of their mean size (0.15 eV without RPBE)"}}, "top_above_the_free_molecule_eV": {"covered": {"rev-vdW-DF2": -3.03, "r²SCAN+rVV10": -2.41, "optB88-vdW": -3.09, "RPBE": 1.31, "range": "4.40 eV, 179% of their mean size (0.68 eV without RPBE)", "signs": "differ, but only by RPBE's"}}, "rates": {"about": "By transition-state theory, at kT/h over the highest in free energy of the top and the two sides, with no tunnelling, diffusion or count of equivalent paths. Where two fragments meet, a constant is per site, and is to be multiplied by both coverages. The adsorbate's atoms vibrate harmonically on a rigid slab, with imaginary modes and those under 50 cm⁻¹ raised to that, which understates the entropy of what is loosely bound. They leave out the layer's own vibrations and the entropy of its arrangements. The products apart have no energy here, so no rise to them is counted.", "°C": [200, 300, 400], "forward": {"rev-vdW-DF2_zero_point_change_to_the_top_eV": -0.11, "rev-vdW-DF2_prefactor_over_the_top_at_300_°C_per_s": "3.5e+11", "log10_rate_constant_per_s": {"rev-vdW-DF2": [3.7, 5.1, 6.1], "r²SCAN+rVV10": [4.0, 5.3, 6.2], "optB88-vdW": [2.4, 4.0, 5.2], "RPBE": [0.8, 2.6, 4.0], "range": [3.2, 2.7, 2.2], "range_without_RPBE": [1.6, 1.3, 1.0]}}, "from_the_gas": {"about": "Of an ideal gas that is trapped at every collision, and then either leaves or takes this step, on 15 sites a nm².", "collisions_per_site_and_s_at_10_Pa": [4400.0, 4000.0, 3700.0], "log10_chance_per_collision": {"rev-vdW-DF2": [0.0, 0.0, 0.0], "r²SCAN+rVV10": [0.0, 0.0, 0.0], "optB88-vdW": [0.0, 0.0, 0.0], "RPBE": [-24.1, -21.8, -20.2], "range": [24.1, 21.8, 20.2], "range_without_RPBE": [0.0, 0.0, 0.0]}}}, "in_rev-vdW-DF2": {"apart": {"Co(iPr-amd)2*": "Co to 3 Co and 2 Si; N to 1 Co (×2); N to 1 Si"}, "along_the_path": {"before": {"eV_against_the_top_on_the_structures_mesh": -0.33, "parting_C2–H5_Å": 1.13, "bonded": "Co to 1 Co and 1 Si; N to 1 Co (×2); C to 1 Co; N to 1 Si"}, "top": {"eV_against_the_top_on_the_structures_mesh": 0.0, "parting_C2–H5_Å": 1.52, "bonded": "Co to 1 Co and 1 Si; C to 1 Co (×2); H to 1 Co; N to 1 Co (×2); N to 1 Si"}, "after": {"eV_against_the_top_on_the_structures_mesh": -0.27, "parting_C2–H5_Å": 2.23, "bonded": "Co to 1 Co and 1 Si; C to 1 Co (×2); H to 1 Co and 1 Si; N to 1 Co (×2); N to 1 Si"}}, "at_the_top": {"bonds_to_the_slab_Å": {"Co1–Co(l)": [2.5], "Co1–Si(s)": [2.54], "C2–Co(l)": [2.16], "H5–Co(l)": [1.51], "N7–Co(l)": [1.95], "C33–Co(l)": [2.03], "N34–Co(l)": [1.97], "N45–Si(s)": [1.89]}, "own_bonds_Å": {"C2–C6": 1.47, "Co1–N7": 2.01, "C6–N7": 1.43, "N7–C8": 1.5, "C8–C10": 1.53, "C8–C14": 1.53, "Co1–N18": 1.96, "C6–N18": 1.32, "N18–C19": 1.48, "C19–C21": 1.52, "C19–C25": 1.54, "C29–C33": 1.5, "Co1–N34": 1.99, "C33–N34": 1.39, "N34–C35": 1.48, "C35–C37": 1.53, "C35–C41": 1.53, "Co1–N45": 1.98, "C33–N45": 1.47, "N45–C46": 1.49, "C46–C48": 1.53, "C46–C52": 1.53}, "bader_charge_e": -0.87, "bader_charges_e": {"Co1": 0.77, "C2": -0.14, "C6": 0.86, "N7": -0.99, "C8": 0.31, "C10": 0.0, "C14": 0.02, "N18": -1.11, "C19": 0.34, "C21": 0.01, "C25": 0.03, "C29": 0.02, "C33": 0.56, "N34": -1.04, "C35": 0.34, "C37": 0.01, "C41": 0.02, "N45": -1.25, "C46": 0.33, "C48": 0.01, "C52": 0.01}, "work_function_eV": {"the_layer_alone": 4.77, "with_it": 3.43}, "wavenumbers_cm-1": "807i 53 64 70 84 84 89 111 113 120 127 135 142 150 158 171 183 188 205 210 214 222 231 239 245 251 258 273 279 285 287 293 305 316 327 342 354 361 382 388 397 406 410 420 424 439 455 473 504 526 558 575 577 614 662 698 739 768 787 808 836 844 863 879 884 893 904 911 919 921 922 933 936 957 986 991 1017 1028 1089 1093 1098 1101 1107 1109 1112 1115 1135 1138 1145 1151 1162 1166 1232 1264 1277 1284 1295 1298 1314 1330 1337 1338 1339 1344 1345 1348 1353 1361 1364 1364 1376 1378 1408 1410 1418 1420 1422 1429 1432 1434 1435 1437 1439 1444 1445 1447 1449 1455 1456 1460 1481 1967 2742 2785 2878 2886 2915 2932 2934 2937 2940 2947 2950 2956 2964 2978 2981 2986 2998 2999 3002 3003 3004 3007 3008 3009 3017 3018 3020 3022 3027 3033 3045 3074 3080"}}, "notes": ["Each method takes the free molecule at its own lowest spin, with 1 unpaired electron in rev-vdW-DF2, but 3 in r²SCAN+rVV10 and 3 in RPBE. On the surface they all began from rev-vdW-DF2's spin, so one that favours another may bind it too weakly, by up to several tenths of an eV.", "Co(iPr-amd)2* is bound differently on the clean face (Co to 1 Co and 1 Si; N to 1 Si (×2)), so the two faces' values are of unlike states.", "The two faces' tops are bound in unlike ways, so their difference includes a change of path.", "In RPBE the reactant lies above the free molecule at this structure, so barriers and rates from that state mean little there."], "doubts": ["Some of these results are doubtful; see the notes after them."], "notes_on_the_results": {"doubts": ["Co(iPr-amd)2* had the program's warning on its electronic state: changed order.", "The top has a moment in r²SCAN+rVV10 that differs from rev-vdW-DF2's by over 2 μB, so that energy may include the slab's own magnetism.", "The top had the program's warning on its electronic state: lower energy magnetic state.", "The layer alone has a moment in r²SCAN+rVV10 that differs from rev-vdW-DF2's by over 2 μB, so that energy may include the slab's own magnetism."]}, "run_times": ["a search for a fragment's layers with the learned potential PET-MAD (179 atoms): 6,278 s on 16 vCPUs (AMD EPYC).", "anneals by molecular dynamics, and relaxations with a learned potential, and not DFT (153 atoms): 101 s on one shared H100.", "relaxations with a learned potential, and not DFT (153 atoms): 1 s on one shared H100.", "rev-vdW-DF2 relaxation of a slab in our DFT code, 4 runs (153 atoms): 255 to 503 s each on 16 vCPUs (AMD EPYC, Intel Xeon).", "rev-vdW-DF2 single point on a slab in our DFT code, with a search for lower electronic states, 3 runs (153 atoms): 82 to 1,539 s each on 16 vCPUs (AMD EPYC, Intel Xeon).", "a search for a fragment's poses with the learned potential PET-MAD (208 atoms): 6,369 s on 16 vCPUs (Intel Xeon).", "a search for a step's saddles with the learned potential PET-MAD (208 atoms): 1,730 s on 16 vCPUs (AMD EPYC).", "rev-vdW-DF2 search for a saddle and its ends in our DFT code, with the learned potential PET-MAD choosing the steps (208 atoms): 1,785 s on 16 vCPUs (AMD EPYC).", "r²SCAN+rVV10 single point on a slab in our DFT code, with a search for lower electronic states (153 atoms): 297 s on 16 vCPUs (AMD EPYC).", "optB88-vdW single point on a slab in our DFT code, with a search for lower electronic states (153 atoms): 361 s on 16 vCPUs (Intel Xeon).", "RPBE single point on a slab in our DFT code, with a search for lower electronic states (153 atoms): 279 s on 16 vCPUs (Intel Xeon).", "r²SCAN+rVV10 single point on a slab in our DFT code, with a search for lower electronic states, 3 runs (153 to 208 atoms): 393 to 1,342 s each on 32 vCPUs (AMD EPYC, Intel Xeon).", "rev-vdW-DF2 single point on a slab in our DFT code, with a search for lower electronic states (208 atoms): 992 s on 32 vCPUs (AMD EPYC).", "optB88-vdW single point on a slab in our DFT code, with a search for lower electronic states (208 atoms): 66 s on 32 vCPUs (AMD EPYC).", "RPBE single point on a slab in our DFT code, with a search for lower electronic states (208 atoms): 130 s on 32 vCPUs (Intel Xeon).", "rev-vdW-DF2 force constants of an adsorbate by finite differences in our DFT code, 10 runs (208 atoms): 969 to 3,867 s each on 16 vCPUs (AMD EPYC, Intel Xeon)."]}